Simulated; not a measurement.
{"formula": "BP", "crystal": "BP", "space_group": "F-43m", "property": "how much a point defect lowers the lattice thermal conductivity", "of": {"defect": "H on P's site", "site": "4c (0.25, 0.25, 0.25)", "charge": 1, "unpaired_electrons": 1, "masses_amu": {"H": 1.0, "P": 31.0}, "1e20_per_cm3_as_percent_of_the_atoms": 0.12}, "method": {"programs": "VASP 6.6.1, with our own scripts for the relaxations and force constants", "steps": ["The defect's spin and starting structure were taken from a separate search of ours in VASP, among several structures. By that search's energies in r²SCAN, set against HSE06's band edges, this is its stable charge for Fermi levels from 0.02 to 0.7 eV above the valence-band top, in a gap of 1.96 eV.", "The aim was to relax it in r²SCAN in supercells of 64 and 216 sites, and in HSE06 and PBEsol in 64, in a uniform background charge, and to take its force constants from moving the nearby atoms by ±0.02 Å, for its scattering of phonons. The runs have a cutoff of 420 eV and one k-point, away from Γ, but for r²SCAN's relaxation in the small supercell, which has 4 symmetric ones."], "sites_in_the_supercells": {"small": 64, "large": 216}}, "no_result": "Its force constants in r²SCAN, in the small supercell, leave one distortion unstable, but relaxing along that gained under 1 meV. So either its well is too flat for these force constants to resolve, or the single k-point has softened it, and no harmonic scattering rates can be given.", "structure": {"host": {"cell_in_Å": {"r²SCAN": {"a": 4.532}, "HSE06": {"a": 4.516}, "PBEsol": {"a": 4.521}}, "sites_in_r²SCAN": [["B", "4a", 0.0, 0.0, 0.0], ["P", "4c", 0.25, 0.25, 0.25]], "starting_structure": "a measured one from the Crystallography Open Database"}}, "notes": ["VASP prints its BRMIX warning once in a charged cell's first, rough run, since that starts from neutral atoms' density. That one is harmless."], "run_times": ["r²SCAN relaxation in VASP, 2 runs (64 atoms): 400 to 475 s each on 32 vCPUs (Intel Xeon).", "r²SCAN relaxation in VASP, 2 runs (64 atoms): 67 to 70 s each on 16 vCPUs (AMD EPYC, Intel Xeon).", "r²SCAN force constants in VASP, 2 runs (64 atoms): 261 to 2,156 s each on 16 vCPUs (AMD EPYC, Intel Xeon).", "the change in the force constants, and the supercell's stability: 1 s on 4 vCPUs (AMD EPYC)."]}